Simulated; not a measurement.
{"reaction": "PtCp2 → PtCp + Cp", "what": "Loss of Cp from bis(cyclopentadienyl)platinum as a radical, in the gas", "ligands": {"Cp": "cyclopentadienyl"}, "about": "Each species is calculated as one uncharged molecule in vacuum, in its lowest form found, whatever its form in a real solid, liquid or vapour. Molecules are chosen to fill series, and some have never been made.", "series": ["Loss of Cp from MCp2 as a radical, in the gas", "Loss of X from PtX2 as a radical, in the gas"], "method": {"program": "The DFT code, in Gaussian basis sets, with all electrons and scalar relativity (X2C).", "structures": "Shapes, conformers and spins were searched with the learned potential OrbMol-v2. The lowest few of each spin were then relaxed in PBE0-D3(BJ), which also gave the harmonic vibrations. That used x2c-TZVPPall on C and H, and the energies' basis on other atoms.", "energies": "Single points on those structures, each with a search for lower electronic states, in x2c-TZVPPall (quadruple zeta from K on) with added diffuse functions, and with no counterpoise correction. Open shells are unrestricted, and so is a singlet where that lowers it. Each species has the spin that is lowest in ωB97M-V, which is the main method. ωB97M(2) is a double hybrid. Its second-order term can fail badly for a partly filled d shell, above all in the first row.", "CCSD(T)": "On restricted Hartree–Fock orbitals, in x2c-TZVPPall, plus MP2's change on going to x2c-QZVPPall with added diffuse functions. Hf to Hg instead have cc-pwCVTZ-PP and cc-pwCVQZ-PP, with core potentials. The valence is correlated, with any shells just under it, and the rest is frozen. It isn't extrapolated to a complete basis.", "thermal_terms": "An ideal gas at 1 bar, of rigid rotors with PBE0-D3(BJ)'s unscaled harmonic vibrations. The entropy of modes under about 100 cm⁻¹ is damped by Grimme's formula. Only one conformer counts, so entropies and free energies of floppy molecules are rough. All the methods share these terms, and the spin–orbit shift.", "charges_and_bond_orders": "Intrinsic charges and spin populations come from the DFT code's own form of intrinsic atomic orbitals, and bond orders are Wiberg–Mayer indices in similar orbitals.", "spin_orbit_coupling": "Its shift is that of self-consistent two-component PBE0, in a triple-zeta basis with spin–orbit core potentials on heavy atoms. A light degenerate radical has its first-order lowering instead, and a free F, Cl or Br atom has its hydride's shift plus that lowering (an atom's from the DFT code's built-in PBE atom)."}, "check_against_measurements": "This reaction counts as unchecked, as the check had too few cases like it. On 30 measured transition metals' bond enthalpies (nearly all to F, Cl or methyl, and none of them to Zr or Hf), ωB97M-V is off by a mean of 18 kJ/mol (4.8%), and passes the marks that were set beforehand.", "check_of_the_search": "Of 139 random reactions that were searched again, with 2.5 times the effort and other random starts, 0 of 263 species and 2 of 32 saddles came out over 4 kJ/mol lower. The largest fall in a barrier was 41 kJ/mol (13%). The reaction enthalpies moved by a mean of 0.1 kJ/mol (0.04%). That leaves out 1 whose repeat hadn't ended.", "products_less_reactants": {"enthalpy_at_298_K_kJ_per_mol": {"ωB97M-V": 336.5, "PBE0-D3(BJ)": 325.2, "r²SCAN-D4": 312.2, "ωB97M(2)": 369.4, "CCSD(T)": 342.0}, "agreement": "The 5 values agree on its sign. They span 57 kJ/mol, or 17% of ωB97M-V's.", "its_parts_kJ_per_mol": {"ωB97M-V electronic energy": 350.1, "spin–orbit shift": 1.2, "PBE0-D3(BJ) zero-point energy": -17.9, "heating to 298 K": 3.1}, "PBE0-D3(BJ)_entropy_at_298_K_J_per_mol_K": 213, "ωB97M-V_Gibbs_energy_at_1_bar_kJ_per_mol": {"298 K": 273, "500 K": 229, "700 K": 185}, "D3(BJ)_dispersion's_part_of_PBE0's_value_kJ_per_mol": 16.2}, "the_broken_bond_in_PBE0-D3(BJ)": {"ligand": "Cp", "binds": "by 3 of its 5 possible donor atoms", "distances_Å": {"Pt–C": [2.103, 2.233, 2.233, 2.766, 2.766]}, "sum_of_those_bonds'_orders": 1.18, "ligand's_intrinsic_charge_e": -0.32, "ligand's_Bader_charge_e": -0.14, "electronic_energy_to_part_the_unrelaxed_fragments_kJ_per_mol": 401, "their_relaxation_afterwards_kJ_per_mol": {"the rest": -31, "the ligand": -30}}, "ceilings_on_the_rate": {"method": "A rough ceiling, as no path was searched: the equilibrium constant, times the rate at which the two products would rejoin if every collision of hard spheres 5 Å across did so, and at most kT/h. A barrier to rejoining, a change of spin or the need to line up makes the real rate lower, perhaps by powers of ten. It's the forward rate alone, in the high-pressure limit, so a small molecule at a reactor's pressure can be far slower, and a surface far faster. The rates aren't checked against measurements, and an error of 10 kJ/mol changes one 8-fold at 300 °C. The methods share their entropies, whose error can be tenfold too, and isn't in the spread.", "200 °C": {"log10_of_the_rate_per_s": {"PBE0-D3(BJ)": -14.9, "r²SCAN-D4": -13.5, "ωB97M(2)": -19.8, "CCSD(T)": -16.8}, "spread_across_methods_in_powers_of_ten": 6.3, "in_ωB97M-V": {"set_by": "the products' parting", "ΔH_kJ_per_mol": 336, "log10_of_the_prefactor_of_exp(−ΔH/RT)_per_s": 20.9}}, "300 °C": {"log10_of_the_rate_per_s": {"PBE0-D3(BJ)": -8.7, "r²SCAN-D4": -7.5, "ωB97M(2)": -12.7, "CCSD(T)": -10.2}, "in_ωB97M-V": {"set_by": "the products' parting", "ΔH_kJ_per_mol": 335, "log10_of_the_prefactor_of_exp(−ΔH/RT)_per_s": 20.8}}, "400 °C": {"log10_of_the_rate_per_s": {"PBE0-D3(BJ)": -4.3, "r²SCAN-D4": -3.3, "ωB97M(2)": -7.7, "CCSD(T)": -5.6}, "spread_across_methods_in_powers_of_ten": 4.4, "in_ωB97M-V": {"set_by": "the products' parting", "ΔH_kJ_per_mol": 334, "log10_of_the_prefactor_of_exp(−ΔH/RT)_per_s": 20.7}}}, "species": [{"species": "PtCp2", "name": "bis(cyclopentadienyl)platinum", "formula": "C10H10Pt", "spin": "singlet", "spins_tried": ["singlet", "triplet"], "starts_relaxed": {"by the learned potential": 66, "by DFT, until clearly higher": 5}, "in_PBE0-D3(BJ)": {"bonds_to_the_centre": [{"ligand": "Cp", "count": 2, "binds": "by 3 of its 5 possible donor atoms", "distances_Å": {"Pt–C": [2.103, 2.233, 2.233, 2.766, 2.766]}, "sum_of_those_bonds'_orders": 1.18, "ligand's_intrinsic_charge_e": -0.32}], "angles_degrees": {"Cp–Pt–Cp": [180]}, "centre's_charge_e": {"intrinsic": 0.63, "Bader": 0.28}, "dipole_moment_D": 0.0, "highest_filled_level_eV": -5.18, "orbital_gap_eV": 3.5, "zero_point_energy_kJ_per_mol": 438.2, "entropy_at_298_K_J_per_mol_K": 408, "strongest_harmonic_infrared_bands_[cm⁻¹,km/mol]": [[622, 42], [730, 100], [831, 63], [925, 29], [1386, 44]], "atoms_Å": "Pt 0.000 0.000 0.000; C -0.092 1.840 1.013; C 0.618 0.985 1.907; C 2.033 1.044 1.558; C 2.149 1.702 0.374; C 0.810 2.080 -0.065; H -1.098 2.213 1.122; H 0.228 0.610 2.841; H 2.823 0.549 2.104; H 3.048 1.834 -0.208; H 0.595 2.700 -0.922; C -2.035 -1.043 -1.556; C -2.148 -1.702 -0.372; C -0.808 -2.080 0.064; C 0.091 -1.840 -1.016; C -0.621 -0.983 -1.907; H -2.826 -0.548 -2.099; H -3.046 -1.834 0.212; H -0.592 -2.701 0.920; H 1.098 -2.211 -1.128; H -0.233 -0.607 -2.842"}}, {"species": "PtCp", "name": "(cyclopentadienyl)platinum", "formula": "C5H5Pt", "spin": "doublet", "⟨S²⟩_in_ωB97M-V": 0.785, "spins_tried": ["doublet", "quartet"], "starts_relaxed": {"by the learned potential": 50, "by DFT, until clearly higher": 4}, "in_PBE0-D3(BJ)": {"bonds_to_the_centre": [{"ligand": "Cp", "count": 1, "binds": "by 2 of its 5 possible donor atoms", "distances_Å": {"Pt–C": [2.061, 2.061, 2.871, 2.872, 3.267]}, "sum_of_those_bonds'_orders": 1.62, "ligand's_intrinsic_charge_e": -0.1}], "centre's_charge_e": {"intrinsic": 0.1, "Bader": -0.02}, "centre's_intrinsic_spin_population": 0.4, "dipole_moment_D": 0.37, "highest_filled_level_eV": -5.79, "orbital_gap_eV": 2.9, "zero_point_energy_kJ_per_mol": 215.0, "entropy_at_298_K_J_per_mol_K": 336, "strongest_harmonic_infrared_bands_[cm⁻¹,km/mol]": [[733, 68], [872, 47], [923, 9], [1001, 12], [1422, 14]], "atoms_Å": "Pt 0.000 0.000 0.000; C 0.694 1.926 0.233; C 2.139 1.912 0.131; C 2.502 1.724 -1.200; C 1.351 1.591 -1.971; C 0.188 1.720 -1.119; H 0.167 2.449 1.020; H 2.814 2.002 0.969; H 3.515 1.629 -1.564; H 1.316 1.391 -3.033; H -0.770 2.068 -1.483"}}, {"species": "Cp", "name": "cyclopentadienyl radical", "formula": "C5H5", "smiles": "[CH]1C=CC=C1", "spin": "doublet", "⟨S²⟩_in_ωB97M-V": 0.767}], "run_times": ["search over shapes, conformers and spins, with the learned potential OrbMol-v2, 3 runs (10 to 21 atoms): 20 to 156 s each on 4 vCPUs (AMD EPYC, Intel Xeon).", "PBE0-D3(BJ) relaxations and vibrations, in the DFT code (21 atoms): 679 s on 16 vCPUs (AMD EPYC).", "single points in four functionals, with PBE0's charges and bond orders, in the DFT code (21 atoms): 473 s on 16 vCPUs (AMD EPYC).", "PBE0-D3(BJ) relaxations and vibrations, in the DFT code (11 atoms): 696 s on 8 vCPUs (AMD EPYC).", "single points in four functionals, with PBE0's charges and bond orders, in the DFT code (11 atoms): 313 s on 8 vCPUs (AMD EPYC).", "PBE0-D3(BJ) relaxations and vibrations, in the DFT code (10 atoms): 28 s on 4 vCPUs (AMD EPYC).", "single points in four functionals, with PBE0's charges and bond orders, in the DFT code (10 atoms): 54 s on 4 vCPUs (AMD EPYC).", "PBE0 single points without and with spin–orbit coupling, in the DFT code (21 atoms): 48 s on 8 vCPUs (Intel Xeon).", "CCSD(T) in a triple-zeta basis, and MP2 in a quadruple-zeta one, in the DFT code (21 atoms): 36 s on one H200.", "PBE0 single points without and with spin–orbit coupling, in the DFT code, 2 runs (10 to 11 atoms): 14 to 102 s each on 4 vCPUs (AMD EPYC).", "CCSD(T) in a triple-zeta basis, and MP2 in a quadruple-zeta one, in the DFT code (11 atoms): 953 s on 16 vCPUs (AMD EPYC).", "CCSD(T) in a triple-zeta basis, and MP2 in a quadruple-zeta one, in the DFT code (10 atoms): 66 s on 8 vCPUs (AMD EPYC).", "PBE0-D3(BJ) single points of the two unrelaxed fragments, in the DFT code (11 atoms): 36 s on 8 vCPUs (Intel Xeon)."]}